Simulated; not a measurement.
{"formula": "CaRuF6", "space_group": "R-3", "property": "orbital make-up of the electronic states", "method": {"name": "r²SCAN, with Löwdin's projections of the states", "program": "our DFT code", "known_error": "In our tests on 61 crystals, our DFT code and VASP agreed within 0.05 eV on a centre and 1 point on a share nine times in ten, but another choice of orbitals often changes a share by 10 to 60% of itself, and typically moves a centre by 0.1 eV, or by 0.3 for an early metal's d and 0.7 for a metal's p."}, "notes": ["Our DFT code projects the states on free atoms' orbitals, made orthogonal by Löwdin's method, and our own script averages over energy, so counts and shares are approximate.", "A shell's centre is the mean energy of the middle 80% of its filled states, over all its element's atoms, and its marks are the means around their 10% and 90% points. Its count includes its share of the bonds, so a formally empty shell has one too.", "What a shell has below the lowest energy that is counted, as in the 2s bands of N, O and F, is left out, so its count can be short.", "Energies are from the valence-band top, and states are counted down to −12 eV. A shell may have gaps between its marks, so its centre is a mean and needn't be a level. Weight in a distant band can pull a mark far out, and the centre too.", "The shares of the highest filled and the lowest empty state are means over any states that are degenerate with them. Those within 0.3 eV can differ, since a flatter band nearby can outweigh that state.", "The rest of the states lies in shells that aren't named, such as most elements' outer s, or in no orbital, as between the atoms. Most metals' empty p shells aren't projected on, so their neighbours' counts and shares take in part of that weight.", "The empty d shell of Ca is projected on for the shares, and not for the counts.", "The d shell of Ca is wide enough to take in part of the neighbours' states, so its weight in the filled states can be too high.", "The remaining notes are on the crystal's structure and ground state.", "r²SCAN can choose the wrong magnetic order, or give one to a crystal that really has none."], "caution": "The crystal's structure or ground state is in some doubt; see the notes after the results.", "values": {"filled_shells": {"Ru 4d": {"electrons_per_atom": 5.5, "centre_eV": -4.15, "lower_mark_eV": -7.4, "upper_mark_eV": -0.3}, "F 2p": {"electrons_per_atom": 5.6, "centre_eV": -4.87, "lower_mark_eV": -6.8, "upper_mark_eV": -3.5}}, "shares_within_0.3_eV_of_the_valence_band_top_percent": {"Ru 4d": 72, "F 2p": 26, "Ca 3d": 1, "the rest": 2}, "shares_within_0.3_eV_of_the_conduction_band_bottom_percent": {"Ru 4d": 76, "F 2p": 22, "Ca 3d": 1, "the rest": 2}, "shares_of_the_highest_filled_state_percent": {"Ru 4d": 71, "F 2p": 28, "the rest": 2}, "shares_of_the_lowest_empty_state_percent": {"Ru 4d": 77, "F 2p": 19, "Ca 3d": 3, "the rest": 1}, "other_spins_edge_below_the_valence_band_top_eV": 0.73, "other_spins_edge_above_the_conduction_band_bottom_eV": 1.81, "top_and_bottom_have_opposite_spins": false}, "structure": {"cell": {"a": 5.289, "c": 14.831}, "sites": [["Ca", "3a", 0, 0, 0], ["Ru", "3b", 0, 0, 0.5], ["F", "18f", 0.0332, 0.3813, 0.2434]], "relaxed_in": "r²SCAN", "starting_structure": "a calculated one, made by putting other elements into a structure from the Materials Project or the Crystallography Open Database and relaxing it with the learned potential PET-OMat"}, "ground_state": {"method": "r²SCAN", "program": "our DFT code", "energy_above_hull_meV_per_atom": 0, "magnetic_order": "ferromagnetic", "kind_of_order_is_decided_in_this_method": false}, "notes_on_the_results": {"notes": ["The remaining notes are on the crystal's structure and ground state.", "The magnetic order is undecided, since the lowest states are too close to rank with confidence.", "A distortion to a lower symmetry strains the crystal by up to 0.8% and shifts atoms by up to 0.03 Å, which is averaged out in the structure that is given.", "Without a U, the gap in r²SCAN of a compound with moments on an open d shell can be several times too narrow.", "The ground state leaves out spin–orbit coupling, which is strong on Ru, and can change or remove the moments, and with them the order and any gap."]}, "run_times": {"this_property": ["Our DFT code, r²SCAN single point with density of states, 2 runs (8 atoms, 294 k-points, 1,859-point k-mesh for the density of states, spin-polarised): 46 to 48 s each on 16 vCPUs (AMD EPYC).", "Of these, the runs added for the analysis of the shells (methods run: r²SCAN) used 13 vCPU-minutes.", "Of these, the runs added for the analysis of the band edges (methods run: r²SCAN) used 12 vCPU-minutes.", "A calculation may also rest on runs that weren't added for it."]}}